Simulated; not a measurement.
{"formula": "Na2PaI8", "space_group": "C2/m", "property": "Bader charges", "method": {"name": "r²SCAN+rVV10, with Bader's analysis of the density", "program": "our DFT code", "known_error": "In our tests on over 100 crystals, our DFT code's and VASP's mean charges of an element differed by 0.01 e in the median, and by about 0.3 e at most, in perchlorates, where our DFT code's match a calculation with all the electrons."}, "notes": ["Sites are numbered by element in the order of the structure's list, and are given only where an element's atoms differ by 0.05 e or more.", "A Bader charge is not an oxidation state: in a salt it's usually smaller, and in an alloy it also counts how the atoms share the space.", "Our own script averages the atoms' charges, and gives any maximum of the density on a bond between two like atoms of a non-metal or metalloid to those atoms.", "Electrons between the atoms, as in an electride, count as an atom's unless the density has a maximum there.", "The values leave out spin–orbit coupling.", "The remaining notes are on the crystal's structure and ground state.", "Few compounds of Pa have been made, so a missing competing phase is likelier than usual."], "caution": "The crystal's structure or ground state is in some doubt; see the notes after the results.", "structure": {"cell": {"a": 12.884, "b": 11.711, "c": 6.647, "beta": 103.15}, "sites": [["Na", "4i", 0.2956, 0, 0.9286], ["Pa", "2a", 0, 0, 0], ["I", "4i", 0.1913, 0, 0.3398], ["I", "4i", 0.4921, 0, 0.7411], ["I", "8j", 0.1033, 0.1782, 0.8003]], "relaxed_in": "r²SCAN+rVV10", "starting_structure": "a calculated one from the Alexandria database"}, "values": {"mean_charges_e": {"Na": 0.87, "Pa": 2.13, "I": -0.48}, "charges_of_unlike_sites_e": {"I1": -0.51, "I2": -0.41, "I3": -0.51}, "mean_basin_volumes_Å3": {"Na": 11.1, "Pa": 20.8, "I": 52.0}}, "ground_state": {"method": "r²SCAN+rVV10", "program": "our DFT code", "energy_above_hull_meV_per_atom": 91, "magnetic_order": "none"}, "notes_on_the_results": {"notes": ["The basins leave out 6% of the cell, where the density is under 0.001 electrons per bohr³.", "The remaining notes are on the crystal's structure and ground state.", "In our runs, under 1% of the halogen-rich crystals that began from a measured structure were metals without moments. So the real crystal may distort, split its valences or take moments, and have a gap, though HSE06 seldom opened one in such a metal's own structure."]}, "run_times": {"this_property": ["Our DFT code, r²SCAN+rVV10 single point with Bader charges (11 atoms, 196 k-points): 40 s on 16 vCPUs (Intel Xeon)."]}}